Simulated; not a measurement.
{"formula": "Tm2Ti2O7", "space_group": "Fd-3m", "property": "point defect", "of": {"defect": "interstitial Ti"}, "method": {"name": "r²SCAN supercell at one k-point, searched from several starting structures in PBEsol, relaxed in VASP, given its energies by single points in our DFT code, corrected for its size, and set against HSE06's band edges", "program": "VASP 6.6.1 for the supercells' structures, with our DFT code for their energies, our DFT code for the band edges and the permittivity, and pydefect 0.10.1 for the correction", "known_error": "This sort of defect wasn't checked systematically, but donors' levels deeper than 0.1 eV were 0.4 eV from measured ones on average, and anion vacancies' 0.6 eV; formation energies were 0.5 eV off for Schottky and Frenkel pairs, nearly all in halides, and a like calculation of neutral oxygen vacancies was 0.8 eV off. All those tests but the oxygen vacancies' had VASP's energies for the supercells, and not our DFT code's. The cells weren't relaxed again in our DFT code, which would usually change the energies only slightly. A capture's relaxation and emission peak are more sensitive to that."}, "notes": ["Charges from +4 to −4 were calculated, in a supercell of 88 atoms whose images lie 10.0 Å apart. There, at one mean-value k-point, away from Γ, VASP relaxed 24 defect structures with PBEsol, and then, with r²SCAN, the best at each charge that the defect held. A relaxation stops, often at its first step in the second functional, once it is predicted to gain under 4 meV more in the first or 8 meV in the second, and that gain is counted. One that runs out of steps may have up to 50 meV left. The size correction (after Kumagai and Oba) uses a static permittivity of over 200.", "Aligned by the mean electrostatic potential, HSE06's valence-band top lies 0.69 eV below r²SCAN's, and its conduction-band bottom 0.55 eV above r²SCAN's, whose gap is 3.17 eV with the supercell's settings. The 4f electrons of Tm are held in the core, so any band edge, level or trapping that they would bring is left out. Unless it is said below, a deep level stays put while those edges move, so its depth changes by that edge's shift.", "Where Ti has a partly filled d or f shell, its levels are less sure, since r²SCAN misplaces such a shell.", "The remaining notes are on the crystal's structure and ground state.", "A real form can lie above another if it is made at high pressure or temperature. DFT can also misrank two forms, as r²SCAN puts rutile above anatase, and hcp Co above bcc.", "Tm is calculated as trivalent, with its 4f electrons held in the core, so their moment and levels are left out. Its PAW file is pslibrary's, regenerated with an added f projector that was set by agreement with VASP.", "Tm's empty 4f level may really lie below the conduction band, and narrow the gap.", "The gap in r²SCAN is usually too narrow, unless a real 4f level lies inside it."], "caution": "Some of these results are doubtful; see the notes after them.", "structure": {"origin_choice": 2, "cell": {"a": 9.996}, "sites": [["Tm", "16c", 0, 0, 0], ["Ti", "16d", 0.5, 0.5, 0.5], ["O", "8a", 0.125, 0.125, 0.125], ["O", "48f", 0.4176, 0.125, 0.125]], "relaxed_in": "r²SCAN", "starting_structure": "a calculated one from the Materials Project"}, "values": {"host_band_gap_eV": 4.41, "stable_charges": null, "transition_levels": [{"charges": "+4/+3", "above_valence_band_eV": 3.26, "below_conduction_band_eV": 1.15}, {"charges": "+3/+2", "above_valence_band_eV": 3.37, "below_conduction_band_eV": 1.04}, {"charges": "+2/-2", "above_valence_band_eV": null, "below_conduction_band_eV": null}, {"charges": "-2/-3", "above_valence_band_eV": null, "below_conduction_band_eV": null}, {"charges": "-3/-4", "above_valence_band_eV": 3.64, "below_conduction_band_eV": 0.77}], "formation_energy_with_fermi_level_at_valence_band_top_eV": {"+4": -9.65, "+3": -6.4, "+2": -3.02, "+1": 1.34, "0": 4.24, "-1": 7.6, "-2": null, "-3": 14.46, "-4": 18.1}, "formation_energy_with_fermi_level_in_mid_gap_eV": -0.83, "growth_for_these_energies": {"favours_the_defect": "most", "chemical_potentials_from_elements_at_0_K_eV": {"Ti": -3.25}, "in_equilibrium_with": ["solid Tm₂TiO₅ from the Materials Project", "solid Tm₃Ti₄O₁₂ (structure by analogy)"]}, "opposite_growth": {"chemical_potentials_from_elements_at_0_K_eV": {"Ti": -7.86}, "in_equilibrium_with": ["O₂ gas at 1000 K and 1 bar", "solid Tm₂TiO₅ from the Materials Project"], "adds_to_formation_energy_eV": 4.61}, "unpaired_electrons": {"+4": 0, "+3": 1, "+2": 2, "-2": 0, "-3": 1, "-4": 0}, "capture_of_a_carrier": {"charge_before": 3, "captures": "hole", "zero_phonon_line_eV": 3.26, "relaxation_energy_eV": null, "mean_phonon_energy_meV": null, "huang_rhys_factor": null, "classical_barrier_to_nonradiative_capture_eV": null, "emission_peak_if_radiative_eV": null, "emission_width_at_300_K_eV": null}}, "ground_state": {"method": "r²SCAN", "program": "our DFT code", "energy_above_hull_meV_per_atom": 16, "magnetic_order_without_4f_moments": "none"}, "notes_on_the_results": {"notes": ["The formation energies and levels are from single points in our DFT code with r²SCAN, at the same k-point, on the structures that VASP relaxed: the perfect cell's and the defect's at charges of +4, +3, +2, +1, 0, −1, −2, −3 and −4. The elements' energies are our DFT code's too, as the chemical potentials are. The structures, the spins, the orbitals that decide which states count and the relaxation that follows a capture are VASP's. So are r²SCAN's own gap and band edges above, and the energy by which the perfect crystal traps a carrier, which therefore compares only roughly with the energies here. Our DFT code holds the 4f electrons of Tm in the core too, with an f projector that was set by agreement with VASP.", "At a charge of +4, it has 7 O at 1.94 to 2.27 Å. At a charge of +3, with one unpaired electron and 68% of the atoms' spin on one Ti, it has 7 O at 1.99 to 2.21 Å. At a charge of +2, with two unpaired electrons and 60% of the atoms' spin on one Ti, it has 7 O at 2.03 to 2.23 Å. At a charge of −3, with one unpaired electron and 85% of the atoms' spin on two Ti, it has 6 O at 1.98 to 2.04 Å. At a charge of −4, it has 6 O at 2.00 Å.", "From its element at 0 K, whatever else that would form, it costs 3.25 eV less.", "At a charge of +3 the defect can capture a hole from the valence-band top, which frees 3.26 eV. The energy that the atoms then give to phonons is too sensitive to the small forces that were left on the initial structure, so it isn't given, and nor is what follows from it. Any error in HSE06's gap passes into these energies. Transitions within Ti's own d or f shells weren't calculated. The hole is taken from its band's edge, though by this method it first traps itself in this crystal, by 0.43 eV, which would lower the zero-phonon line by as much.", "The closed shell at a charge of −2 came out unstable beside a stable open one, from whose structure it wasn't started. So a lower form or spin of it may have been missed, and its energy and levels aren't settled.", "These numbers aren't settled, and are only for information. The charges that came out stable are +4, +3, +2, −3 and −4. With the Fermi level at the valence-band top, the formation energy came out at 11.13 eV at a charge of −2. Counted from the valence-band top, the runs put the level (+2/−3) at 3.50 eV.", "O₂ is taken as no richer than at 1000 K and 1 bar, and all else is at 0 K. With the Fermi level less than 2.41 eV above the valence-band top its energy is below zero, so it would form until it had pushed the Fermi level back.", "The charge +3 is stable by only 0.06 eV, which is within this method's error, so it may not be stable at all. Its structure at a charge of −2 isn't described here, and may differ by bonds that are broken or made. Each charge's spin was chosen at a k-point that splits degenerate levels, and in PBEsol unless another came close there, so a higher one may be the true one. Only its likeliest places were calculated, so a lower one may have been missed. Only the nearest neighbours are listed, so longer bonds may be left out. In such a compound of Ti, HSE06's gap may be too wide as well as too narrow, and the levels' depths err with it. The edges' error also passes into the formation energies of charged states, and of those with a shallow or localised carrier.", "The remaining notes are on the crystal's structure and ground state.", "The crystal lies 16 meV per atom above another structure of this formula, one from the Materials Project in space group P2_1."]}, "run_times": {"this_property": ["Our DFT code, r²SCAN single point (22 atoms, 4×4×4 k-mesh): 8 s on 4 vCPUs (AMD EPYC).", "Our DFT code, HSE06 single point with band energies (22 atoms, 3×3×3 k-mesh, bands at 1 k-point): 32 s on 16 vCPUs (AMD EPYC).", "Our DFT code, r²SCAN single point with band energies (22 atoms, 4×4×4 k-mesh, bands at 4 k-points): 5 s on 4 vCPUs (AMD EPYC).", "Our DFT code, r²SCAN DFPT Γ-point phonons, permittivity and Born charges with their ground state (22 atoms, 4×4×4 k-mesh, 6×6×6 k-mesh for the field's response in a reduced basis): 6.0 min on 16 vCPUs (AMD EPYC).", "pydefect, finite-size charge corrections, 32 runs: 2 to 3 s each on 4 vCPUs, summing to 68 s.", "Our DFT code, r²SCAN single point, 10 runs (1 k-point): from 14 s (89 atoms, charged cell) to 56 s (89 atoms, spin-polarised, charged cell) on 16 vCPUs (Intel Xeon), summing to 4.0 min.", "Its runs, timed or not, include those on the perfect crystal, and any on an element, but not those behind its hull of competing phases."]}}